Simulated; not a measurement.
{"material": "La₃Se₄ on SiGe(001)", "family": "metallic compounds on silicon and germanium", "design": {"semiconductor": "SiGe", "face": "(001)", "contact": "La3Se4"}, "name": "La₃Se₄ on SiGe(001)", "semiconductor": "SiGe", "semiconductor_face": "(001)", "contact": "La3Se4", "contact_structure": "relaxed from COD 1537932", "contact_space_group": "I-43d", "spin": "none, so any magnetic order is left out", "terminating_element": null, "segregated_element": null, "method": "Periodic cells of alternating semiconductor and contact, each with two interfaces and its own orientation of the contact, which takes the strain. The learned potential PET-MAD chose each cell's endings and arrangement. Our DFT code then relaxed all but the semiconductor's middle in r²SCAN (PAW, 480 eV). A barrier joins r²SCAN's Fermi level to the bulk's HSE06 band edges through the electrostatic potential in that middle, with spin–orbit coupling in the valence edge. It and the interface energy are means of the cell's two interfaces. The interface energy is against the bulk semiconductor and the strained contact, whose strain energy is the learned potential's, at the chemical potentials given, which are in the middle of any range that is left free, and against the pure element for any added atoms. That with no reservoir has each cell at the potentials that favour it least, of those that the two crystals allow. A relaxation has settled once its forces are under 0.12 eV/Å and the next step promises under 0.03 eV, or once they are under 0.35 eV/Å and two steps have gained under 0.03 eV.", "check_against_measurements": {"summary": "This method failed its comparison with measurements on such contacts. Against published barriers of 12 compound contacts on Si and Ge, half of them sputtered nitrides and most with one reading, it was 0.30 eV off (root mean square). The difference between two contacts was 0.36 eV off, which is worse than the 0.26 eV of predicting none, and had the right sign in only 7 of 18 pairs that differ by 0.2 eV or more. Three of the nitrides, including the worst miss, had an amorphous layer at the interface, which the calculation lacks, but it fails without them too. SiGe and interface energies are unchecked. So these values are this method's, and aren't known to be a real contact's.", "properties": {}}, "notes": ["every interface is clean and at 0 K; the search lets the outer 3 to 4 Å of each crystal mix, which for a reactive metal can take up most or all of the contact, as that may be only 11 Å thick", "the search is short and can miss the lowest arrangement, and the barriers have no image lowering or band bending", "the k-mesh is shifted to leave out the zone's centre, so states at a band's very edge aren't sampled; a negative barrier means that the Fermi level lies in the band, and its size is rough", "VASP supplied the band edges' small steps from the k-mesh to the true extrema, and the spin–orbit shift", "SiGe is an ordered crystal, which stands for the alloy with equal parts"], "electron_barrier_eV": 0.38, "hole_barrier_eV": 0.66, "hse06_band_gap_eV": 1.03, "interface_energy_J_per_m2": 0.69, "interface_energy_with_no_reservoir_J_per_m2": 1.18, "values_are": "means over the cells", "cells_without_a_result": 0, "barrier_standard_error_eV": 0.1, "barrier_standard_error_is": "from the 0.14 eV by which such a contact's cells usually scatter", "chemical_potentials_against_the_elements_eV": {"Si": 0.01, "Ge": 0.01, "La": -2.7, "Se": -2.02}, "cells": [{"contact_face": "(100)", "contact_strains_percent": [-3.7, -3.7], "area_angstrom2": 76.9, "formula": "Ge45La19Se24Si40", "electron_barrier_eV": 0.35, "hole_barrier_eV": 0.68, "interface_energy_J_per_m2": 0.64, "k_mesh": [4, 4, 1], "largest_force_eV_per_angstrom": 0.096, "relaxation_settled": true, "thickest_mixed_layer_angstrom": 0.0, "contact_atoms": 43, "contact_atoms_over_3.6_angstrom_from_the_semiconductors": 31, "structure_from_the_learned_potential": {"lattice_angstrom": [[3.921, 7.841, 0.0], [-7.841, 3.921, 0.0], [-5.772, -2.034, 38.928]], "species": ["Se", "Se", "La", "Se", "Se", "La", "La", "Se", "Se", "La", "Ge", "Ge", "Ge", "Ge", "Ge", "Si", "Si", "Si", "Si", "Si", "Ge", "Ge", "Ge", "Ge", "Ge", "Si", "Si", "Si", "Si", "Si", "Ge", "Ge", "Ge", "Ge", "Ge", "Si", "Si", "Si", "Si", "Si", "Ge", "Ge", "Ge", "Ge", "Ge", "Si", "Si", "Si", "Si", "Si", "Ge", "Ge", "Ge", "Ge", "Ge", "Si", "Si", "Si", "Si", "Si", "Ge", "Ge", "Ge", "Ge", "Ge", "Si", "Si", "Si", "Si", "Si", "Ge", "Ge", "Ge", "Ge", "Ge", "Si", "Si", "Si", "Si", "Si", "Ge", "Ge", "Ge", "Ge", "Ge", "Si", "Si", "Si", "Si", "Si", "Ge", "Ge", "Ge", "Ge", "Ge", "La", "Se", "Se", "La", "La", "Se", "Se", "Se", "Se", "La", "La", "La", "Se", "Se", "La", "Se", "Se", "La", "La", "Se", "Se", "La", "Se", "Se", "La", "La", "Se", "Se", "La", "Se", "Se", "La", "La"], "cartesian_positions_angstrom": [[-0.671, 5.205, -14.398], [-3.292, 2.805, -14.378], [-0.026, 7.926, -13.43], [-2.835, 8.574, -13.851], [2.798, 7.281, -13.809], [2.237, 4.576, -12.718], [-6.271, 3.397, -12.54], [0.268, 2.377, -12.414], [-4.235, 5.644, -12.349], [-1.977, 3.977, -11.58], [-0.062, 9.311, -10.545], [0.077, 6.415, -10.563], [-3.915, 9.5, -10.354], [0.062, 1.12, -10.253], [-3.97, 6.791, -10.147], [-2.01, 1.843, -9.123], [-1.864, 6.037, -9.096], [-1.916, 9.727, -9.023], [1.922, 5.911, -9.044], [-5.919, 5.934, -8.976], [-1.964, 3.928, -7.783], [-5.807, 3.911, -7.66], [1.851, 3.968, -7.601], [1.993, 7.825, -7.596], [-1.947, 7.86, -7.537], [0.03, 7.839, -6.213], [-3.875, 3.919, -6.274], [-3.971, 7.846, -6.245], [0.055, 0.0, -6.252], [-0.078, 3.926, -6.247], [-3.921, 1.96, -4.852], [-3.921, 5.881, -4.852], [-3.921, 9.802, -4.852], [0.0, 1.96, -4.852], [0.0, 5.881, -4.852], [1.96, 5.881, -3.465], [-1.96, 1.96, -3.465], [-1.96, 5.881, -3.465], [-1.96, 9.802, -3.465], [-5.881, 5.881, -3.465], [1.96, 7.841, -2.079], [-1.96, 3.921, -2.079], [-1.96, 7.841, -2.079], [-5.881, 3.921, -2.079], [1.96, 3.921, -2.079], [-3.921, 7.841, -0.693], [0.0, 0.0, -0.693], [0.0, 3.921, -0.693], [0.0, 7.841, -0.693], [-3.921, 3.921, -0.693], [-3.921, 9.802, 0.693], [0.0, 1.96, 0.693], [0.0, 5.881, 0.693], [-3.921, 1.96, 0.693], [-3.921, 5.881, 0.693], [-1.96, 5.881, 2.079], [-1.96, 9.802, 2.079], [-5.881, 5.881, 2.079], [1.96, 5.881, 2.079], [-1.96, 1.96, 2.079], [-1.96, 7.841, 3.465], [-5.881, 3.921, 3.465], [1.96, 3.921, 3.465], [1.96, 7.841, 3.465], [-1.96, 3.921, 3.465], [0.0, 3.921, 4.852], [0.0, 7.841, 4.852], [-3.921, 3.921, 4.852], [-3.921, 7.841, 4.852], [0.0, 0.0, 4.852], [-0.007, 5.88, 6.257], [-3.924, 1.964, 6.249], [-3.904, 5.865, 6.241], [-3.918, 9.798, 6.243], [-0.012, 1.971, 6.226], [-5.886, 5.847, 7.586], [1.966, 5.925, 7.637], [-1.957, 2.039, 7.636], [-1.965, 9.742, 7.647], [-1.964, 5.829, 7.677], [-5.861, 7.816, 8.925], [-5.907, 3.889, 8.978], [2.006, 7.949, 8.984], [-1.978, 7.764, 9.058], [-1.959, 3.917, 9.182], [0.052, 7.874, 10.361], [-7.818, 3.954, 10.43], [-4.002, 7.781, 10.425], [0.153, 3.812, 10.485], [-4.052, 3.962, 10.509], [0.904, 5.924, 11.524], [-0.846, 9.727, 11.636], [-4.249, 9.788, 11.736], [0.538, 1.874, 11.955], [-4.442, 5.925, 11.942], [-1.917, 3.953, 12.959], [-0.231, 6.196, 13.727], [0.422, 9.537, 13.791], [-2.49, 8.227, 13.911], [2.62, 7.576, 14.107], [-6.435, 3.067, 15.187], [-5.147, 8.716, 15.218], [-0.685, 2.623, 15.785], [-3.068, 5.239, 15.766], [-5.798, 5.902, 14.864], [-3.804, 2.468, 16.656], [0.036, 5.398, 16.637], [1.788, 7.767, 17.276], [-1.618, 7.923, 17.281], [-3.832, 9.801, 17.843], [-5.877, 4.167, 18.413], [-5.719, 7.606, 18.424], [-3.392, 5.86, 18.898], [-0.362, 1.996, 18.897], [-3.145, 2.821, 19.666], [-0.608, 5.032, 19.655], [0.081, 7.847, 20.154], [2.894, 7.153, 20.65], [-2.732, 8.543, 20.65], [2.074, 4.369, 21.406], [-5.825, 3.489, 21.402], [-4.074, 5.807, 21.882], [0.322, 2.044, 21.864], [-1.865, 3.933, 22.46], [0.013, 6.143, 23.035], [0.167, 9.556, 23.035], [2.544, 7.803, 23.666], [-2.376, 7.883, 23.653]]}, "structure_relaxed_in_r2scan": {"lattice_angstrom": [[3.921, 7.841, 0.0], [-7.841, 3.921, 0.0], [-5.789, -2.023, 38.911]], "species": ["Se", "Se", "La", "Se", "Se", "La", "La", "Se", "Se", "La", "Ge", "Ge", "Ge", "Ge", "Ge", "Si", "Si", "Si", "Si", "Si", "Ge", "Ge", "Ge", "Ge", "Ge", "Si", "Si", "Si", "Si", "Si", "Ge", "Ge", "Ge", "Ge", "Ge", "Si", "Si", "Si", "Si", "Si", "Ge", "Ge", "Ge", "Ge", "Ge", "Si", "Si", "Si", "Si", "Si", "Ge", "Ge", "Ge", "Ge", "Ge", "Si", "Si", "Si", "Si", "Si", "Ge", "Ge", "Ge", "Ge", "Ge", "Si", "Si", "Si", "Si", "Si", "Ge", "Ge", "Ge", "Ge", "Ge", "Si", "Si", "Si", "Si", "Si", "Ge", "Ge", "Ge", "Ge", "Ge", "Si", "Si", "Si", "Si", "Si", "Ge", "Ge", "Ge", "Ge", "Ge", "La", "Se", "Se", "La", "La", "Se", "Se", "Se", "Se", "La", "La", "La", "Se", "Se", "La", "Se", "Se", "La", "La", "Se", "Se", "La", "Se", "Se", "La", "La", "Se", "Se", "La", "Se", "Se", "La", "La"], "cartesian_positions_angstrom": [[-0.655, 5.249, -14.369], [-3.287, 2.766, -14.369], [-0.015, 7.93, -13.023], [-2.778, 8.596, -13.85], [2.751, 7.253, -13.819], [2.175, 4.575, -12.655], [-6.258, 3.364, -12.393], [0.274, 2.289, -12.438], [-4.26, 5.719, -12.366], [-1.981, 3.983, -11.652], [-0.122, 9.882, -10.566], [0.14, 5.88, -10.592], [-3.91, 9.38, -10.3], [0.014, 1.146, -10.209], [-3.932, 6.719, -10.083], [-2.074, 1.899, -9.125], [-1.783, 5.976, -9.095], [-1.912, 9.788, -9.008], [1.921, 5.831, -9.017], [-5.93, 5.923, -8.944], [-1.965, 3.924, -7.747], [-5.856, 3.915, -7.613], [1.893, 3.944, -7.55], [1.966, 7.817, -7.646], [-1.909, 7.857, -7.585], [0.036, 7.837, -6.215], [-3.892, 3.918, -6.262], [-3.924, 7.836, -6.24], [0.007, 0.011, -6.245], [-0.061, 3.923, -6.229], [-3.921, 1.96, -4.852], [-3.921, 5.881, -4.852], [-3.921, 9.802, -4.852], [0.0, 1.96, -4.852], [0.0, 5.881, -4.852], [1.96, 5.881, -3.465], [-1.96, 1.96, -3.465], [-1.96, 5.881, -3.465], [-1.96, 9.802, -3.465], [-5.881, 5.881, -3.465], [1.96, 7.841, -2.079], [-1.96, 3.921, -2.079], [-1.96, 7.841, -2.079], [-5.881, 3.921, -2.079], [1.96, 3.921, -2.079], [-3.921, 7.841, -0.693], [0.0, 0.0, -0.693], [0.0, 3.921, -0.693], [0.0, 7.841, -0.693], [-3.921, 3.921, -0.693], [-3.921, 9.802, 0.693], [0.0, 1.96, 0.693], [0.0, 5.881, 0.693], [-3.921, 1.96, 0.693], [-3.921, 5.881, 0.693], [-1.96, 5.881, 2.079], [-1.96, 9.802, 2.079], [-5.881, 5.881, 2.079], [1.96, 5.881, 2.079], [-1.96, 1.96, 2.079], [-1.96, 7.841, 3.465], [-5.881, 3.921, 3.465], [1.96, 3.921, 3.465], [1.96, 7.841, 3.465], [-1.96, 3.921, 3.465], [0.0, 3.921, 4.852], [0.0, 7.841, 4.852], [-3.921, 3.921, 4.852], [-3.921, 7.841, 4.852], [0.0, 0.0, 4.852], [-0.008, 5.873, 6.247], [-3.921, 1.974, 6.233], [-3.905, 5.868, 6.238], [-3.916, 9.8, 6.247], [-0.01, 1.968, 6.221], [-5.886, 5.845, 7.585], [1.954, 5.886, 7.627], [-1.959, 2.026, 7.611], [-1.945, 9.794, 7.634], [-1.961, 5.848, 7.659], [-5.862, 7.788, 8.961], [-5.903, 3.919, 9.024], [1.986, 7.912, 8.933], [-1.96, 7.817, 9.002], [-1.953, 3.92, 9.138], [0.049, 7.892, 10.33], [-7.885, 3.957, 10.396], [-3.934, 7.797, 10.388], [0.106, 3.744, 10.478], [-3.985, 4.031, 10.506], [0.847, 5.891, 11.465], [-0.816, 9.786, 11.595], [-4.337, 9.792, 11.685], [0.039, 1.819, 11.976], [-3.875, 6.002, 11.949], [-1.895, 3.94, 13.027], [-0.163, 6.218, 13.742], [0.338, 9.529, 13.817], [-2.514, 8.218, 13.78], [2.62, 7.624, 14.044], [-6.463, 3.125, 15.2], [-5.124, 8.663, 15.232], [-0.63, 2.614, 15.747], [-3.109, 5.247, 15.746], [-5.788, 5.896, 14.425], [-3.834, 2.49, 16.623], [0.056, 5.379, 16.596], [1.785, 7.789, 17.291], [-1.615, 7.907, 17.311], [-3.835, 9.801, 17.825], [-5.877, 4.141, 18.465], [-5.726, 7.639, 18.476], [-3.402, 5.86, 18.841], [-0.355, 2.004, 18.842], [-3.134, 2.822, 19.665], [-0.621, 5.038, 19.646], [0.079, 7.846, 20.147], [2.893, 7.15, 20.634], [-2.732, 8.561, 20.638], [2.072, 4.369, 21.451], [-5.832, 3.5, 21.448], [-4.048, 5.814, 21.823], [0.293, 2.045, 21.813], [-1.868, 3.937, 22.469], [0.025, 6.16, 22.976], [0.142, 9.56, 23.004], [2.554, 7.832, 23.696], [-2.398, 7.859, 23.674]]}}, {"contact_face": "(100)", "contact_strains_percent": [-3.7, -3.7], "area_angstrom2": 76.9, "formula": "Ge50La22Se26Si45", "electron_barrier_eV": 0.4, "hole_barrier_eV": 0.63, "interface_energy_J_per_m2": 0.73, "rough_electron_barriers_at_the_semiconductors_upper_and_lower_faces_from_the_field_in_its_middle_eV": [0.21, 0.59], "k_mesh": [4, 4, 1], "largest_force_eV_per_angstrom": 0.1, "relaxation_settled": true, "thickest_mixed_layer_angstrom": 0.0, "contact_atoms": 48, "contact_atoms_over_3.6_angstrom_from_the_semiconductors": 38, "structure_from_the_learned_potential": {"lattice_angstrom": [[3.921, 7.841, 0.0], [-7.841, 3.921, 0.0], [2.573, -3.593, 43.815]], "species": ["Se", "Se", "Se", "Se", "La", "La", "La", "Se", "Se", "La", "Ge", "Ge", "Ge", "Ge", "Ge", "Si", "Si", "Si", "Si", "Si", "Ge", "Ge", "Ge", "Ge", "Ge", "Si", "Si", "Si", "Si", "Si", "Ge", "Ge", "Ge", "Ge", "Ge", "Si", "Si", "Si", "Si", "Si", "Ge", "Ge", "Ge", "Ge", "Ge", "Si", "Si", "Si", "Si", "Si", "Ge", "Ge", "Ge", "Ge", "Ge", "Si", "Si", "Si", "Si", "Si", "Ge", "Ge", "Ge", "Ge", "Ge", "Si", "Si", "Si", "Si", "Si", "Ge", "Ge", "Ge", "Ge", "Ge", "Si", "Si", "Si", "Si", "Si", "Ge", "Ge", "Ge", "Ge", "Ge", "Si", "Si", "Si", "Si", "Si", "Ge", "Ge", "Ge", "Ge", "Ge", "Si", "Si", "Si", "Si", "Si", "Ge", "Ge", "Ge", "Ge", "Ge", "La", "La", "La", "La", "Se", "Se", "Se", "Se", "La", "La", "Se", "Se", "La", "Se", "Se", "La", "La", "Se", "Se", "La", "Se", "Se", "La", "La", "Se", "Se", "La", "Se", "Se", "La", "La", "Se", "Se", "La", "Se", "Se", "La", "La"], "cartesian_positions_angstrom": [[-0.683, 3.752, -17.383], [-0.314, 7.407, -17.221], [-4.702, 3.385, -16.932], [3.617, 7.656, -16.833], [-2.43, 1.724, -16.093], [-2.731, 9.196, -15.838], [-6.15, 5.688, -15.682], [-3.287, 6.249, -15.454], [2.112, 4.873, -15.142], [-0.579, 5.906, -14.39], [-1.974, 3.245, -13.266], [1.934, 8.374, -13.226], [-5.903, 3.412, -13.242], [-5.804, 7.291, -13.082], [-1.852, 8.56, -13.055], [-3.917, 3.796, -11.892], [3.904, 7.828, -11.885], [-0.023, 3.825, -11.85], [-3.847, 7.921, -11.816], [0.07, 8.02, -11.716], [-3.867, 5.849, -10.54], [-0.029, 5.889, -10.505], [0.058, 1.904, -10.401], [-4.014, 9.845, -10.403], [-3.906, 2.042, -10.259], [-1.966, 5.876, -9.074], [-5.807, 5.868, -9.062], [1.893, 5.88, -9.03], [-2.021, 9.827, -9.01], [-1.904, 1.973, -8.98], [-1.982, 7.837, -7.657], [-5.877, 7.829, -7.655], [-1.928, 3.945, -7.625], [-5.876, 3.936, -7.621], [1.944, 7.835, -7.62], [-0.023, 7.843, -6.246], [-3.907, 3.922, -6.244], [-3.927, 7.84, -6.248], [-0.004, 0.002, -6.24], [0.02, 3.922, -6.237], [-3.921, 1.96, -4.852], [-3.921, 5.881, -4.852], [-3.921, 9.802, -4.852], [0.0, 1.96, -4.852], [0.0, 5.881, -4.852], [1.96, 5.881, -3.465], [-1.96, 1.96, -3.465], [-1.96, 5.881, -3.465], [-1.96, 9.802, -3.465], [-5.881, 5.881, -3.465], [1.96, 7.841, -2.079], [-1.96, 3.921, -2.079], [-1.96, 7.841, -2.079], [-5.881, 3.921, -2.079], [1.96, 3.921, -2.079], [-3.921, 7.841, -0.693], [0.0, 0.0, -0.693], [0.0, 3.921, -0.693], [0.0, 7.841, -0.693], [-3.921, 3.921, -0.693], [-3.921, 9.802, 0.693], [0.0, 1.96, 0.693], [0.0, 5.881, 0.693], [-3.921, 1.96, 0.693], [-3.921, 5.881, 0.693], [-1.96, 5.881, 2.079], [-1.96, 9.802, 2.079], [-5.881, 5.881, 2.079], [1.96, 5.881, 2.079], [-1.96, 1.96, 2.079], [-1.96, 7.841, 3.465], [-5.881, 3.921, 3.465], [1.96, 3.921, 3.465], [1.96, 7.841, 3.465], [-1.96, 3.921, 3.465], [0.0, 3.921, 4.852], [0.0, 7.841, 4.852], [-3.921, 3.921, 4.852], [-3.921, 7.841, 4.852], [0.0, 0.0, 4.852], [0.005, 5.886, 6.261], [-3.939, 1.961, 6.258], [-3.887, 5.868, 6.237], [-3.915, 9.796, 6.24], [-0.028, 1.968, 6.22], [-5.887, 5.83, 7.55], [1.983, 5.925, 7.64], [-1.973, 2.039, 7.642], [-1.983, 9.719, 7.668], [-1.946, 5.867, 7.686], [-5.831, 7.786, 8.88], [-5.933, 3.884, 8.958], [1.976, 7.945, 8.999], [-1.969, 7.774, 9.134], [-1.968, 3.945, 9.143], [0.177, 3.885, 10.396], [0.004, 0.089, 10.425], [0.067, 7.883, 10.434], [-4.029, 7.736, 10.446], [-4.073, 3.896, 10.45], [-4.404, 9.814, 11.6], [0.651, 5.919, 11.696], [-0.028, 9.784, 11.852], [-4.502, 5.827, 11.973], [0.505, 1.98, 11.972], [-1.883, 4.057, 12.722], [-6.199, 3.333, 13.552], [-5.611, 8.274, 13.811], [0.077, 7.891, 14.148], [-2.783, 8.369, 14.718], [2.876, 7.224, 14.798], [-3.196, 2.789, 15.317], [-0.539, 5.078, 15.327], [-0.443, 1.983, 16.208], [-3.342, 5.805, 16.231], [-5.887, 4.154, 16.787], [-5.736, 7.53, 16.899], [-3.849, 9.789, 17.381], [-1.646, 7.894, 17.924], [1.767, 7.752, 17.936], [0.043, 5.433, 18.478], [-3.832, 2.382, 18.456], [-0.799, 2.644, 19.174], [-2.998, 5.167, 19.204], [-5.819, 5.867, 19.708], [-2.535, 10.876, 20.178], [-5.168, 8.69, 20.222], [-2.38, 7.837, 20.871], [2.518, 7.829, 20.856], [-0.03, 6.109, 21.529], [0.158, 9.544, 21.531], [-1.896, 3.906, 22.12], [0.384, 2.076, 22.493], [-4.147, 5.744, 22.57], [-5.874, 3.399, 23.308], [2.1, 4.41, 23.313], [-2.765, 8.454, 23.798], [2.902, 7.193, 23.741], [0.07, 7.833, 24.346], [-0.593, 4.976, 24.867], [-3.191, 2.827, 24.906], [-0.344, 1.941, 25.589], [-3.447, 5.851, 25.666]]}, "structure_relaxed_in_r2scan": {"lattice_angstrom": [[3.921, 7.841, 0.0], [-7.841, 3.921, 0.0], [2.589, -3.593, 43.805]], "species": ["Se", "Se", "Se", "Se", "La", "La", "La", "Se", "Se", "La", "Ge", "Ge", "Ge", "Ge", "Ge", "Si", "Si", "Si", "Si", "Si", "Ge", "Ge", "Ge", "Ge", "Ge", "Si", "Si", "Si", "Si", "Si", "Ge", "Ge", "Ge", "Ge", "Ge", "Si", "Si", "Si", "Si", "Si", "Ge", "Ge", "Ge", "Ge", "Ge", "Si", "Si", "Si", "Si", "Si", "Ge", "Ge", "Ge", "Ge", "Ge", "Si", "Si", "Si", "Si", "Si", "Ge", "Ge", "Ge", "Ge", "Ge", "Si", "Si", "Si", "Si", "Si", "Ge", "Ge", "Ge", "Ge", "Ge", "Si", "Si", "Si", "Si", "Si", "Ge", "Ge", "Ge", "Ge", "Ge", "Si", "Si", "Si", "Si", "Si", "Ge", "Ge", "Ge", "Ge", "Ge", "Si", "Si", "Si", "Si", "Si", "Ge", "Ge", "Ge", "Ge", "Ge", "La", "La", "La", "La", "Se", "Se", "Se", "Se", "La", "La", "Se", "Se", "La", "Se", "Se", "La", "La", "Se", "Se", "La", "Se", "Se", "La", "La", "Se", "Se", "La", "Se", "Se", "La", "La", "Se", "Se", "La", "Se", "Se", "La", "La"], "cartesian_positions_angstrom": [[-0.702, 3.718, -17.354], [-0.346, 7.442, -17.21], [-4.709, 3.386, -16.923], [3.577, 7.672, -16.83], [-2.463, 1.731, -15.982], [-2.747, 9.189, -15.822], [-6.164, 5.675, -15.629], [-3.293, 6.247, -15.418], [2.094, 4.868, -15.152], [-0.586, 5.918, -14.348], [-1.952, 3.236, -13.235], [1.949, 8.356, -13.204], [-5.899, 3.397, -13.237], [-5.831, 7.257, -13.057], [-1.834, 8.568, -13.06], [-3.916, 3.78, -11.876], [3.92, 7.823, -11.855], [-0.026, 3.839, -11.819], [-3.853, 7.91, -11.821], [0.076, 8.01, -11.705], [-3.866, 5.84, -10.53], [-0.023, 5.894, -10.475], [0.063, 1.899, -10.384], [-3.998, 9.829, -10.397], [-3.906, 2.033, -10.247], [-1.964, 5.877, -9.06], [-5.804, 5.87, -9.048], [1.914, 5.874, -9.02], [-2.015, 9.824, -8.996], [-1.904, 1.966, -8.97], [-1.98, 7.837, -7.648], [-5.874, 7.828, -7.644], [-1.927, 3.94, -7.621], [-5.872, 3.934, -7.617], [1.954, 7.83, -7.617], [-0.015, 7.844, -6.247], [-3.905, 3.92, -6.243], [-3.924, 7.841, -6.243], [0.001, 0.001, -6.237], [0.019, 3.921, -6.235], [-3.921, 1.96, -4.852], [-3.921, 5.881, -4.852], [-3.921, 9.802, -4.852], [0.0, 1.96, -4.852], [0.0, 5.881, -4.852], [1.96, 5.881, -3.465], [-1.96, 1.96, -3.465], [-1.96, 5.881, -3.465], [-1.96, 9.802, -3.465], [-5.881, 5.881, -3.465], [1.96, 7.841, -2.079], [-1.96, 3.921, -2.079], [-1.96, 7.841, -2.079], [-5.881, 3.921, -2.079], [1.96, 3.921, -2.079], [-3.921, 7.841, -0.693], [0.0, 0.0, -0.693], [0.0, 3.921, -0.693], [0.0, 7.841, -0.693], [-3.921, 3.921, -0.693], [-3.921, 9.802, 0.693], [0.0, 1.96, 0.693], [0.0, 5.881, 0.693], [-3.921, 1.96, 0.693], [-3.921, 5.881, 0.693], [-1.96, 5.881, 2.079], [-1.96, 9.802, 2.079], [-5.881, 5.881, 2.079], [1.96, 5.881, 2.079], [-1.96, 1.96, 2.079], [-1.96, 7.841, 3.465], [-5.881, 3.921, 3.465], [1.96, 3.921, 3.465], [1.96, 7.841, 3.465], [-1.96, 3.921, 3.465], [0.0, 3.921, 4.852], [0.0, 7.841, 4.852], [-3.921, 3.921, 4.852], [-3.921, 7.841, 4.852], [0.0, 0.0, 4.852], [0.004, 5.887, 6.255], [-3.938, 1.961, 6.253], [-3.895, 5.867, 6.233], [-3.913, 9.797, 6.238], [-0.023, 1.968, 6.215], [-5.89, 5.832, 7.547], [1.982, 5.922, 7.628], [-1.967, 2.02, 7.627], [-1.977, 9.733, 7.661], [-1.951, 5.876, 7.668], [-5.831, 7.791, 8.87], [-5.933, 3.893, 8.96], [1.987, 7.932, 8.999], [-1.971, 7.78, 9.115], [-1.959, 3.944, 9.108], [0.176, 3.886, 10.383], [0.018, 0.083, 10.442], [0.064, 7.869, 10.418], [-4.028, 7.762, 10.426], [-4.056, 3.915, 10.434], [-4.435, 9.811, 11.616], [0.68, 5.899, 11.688], [-0.086, 9.794, 11.814], [-4.486, 5.843, 11.969], [0.583, 2.0, 11.984], [-1.874, 3.999, 12.738], [-6.172, 3.333, 13.62], [-5.634, 8.298, 13.87], [0.065, 7.879, 14.059], [-2.782, 8.371, 14.742], [2.864, 7.272, 14.805], [-3.234, 2.775, 15.277], [-0.544, 5.088, 15.299], [-0.458, 1.995, 16.216], [-3.351, 5.799, 16.214], [-5.869, 4.139, 16.838], [-5.764, 7.558, 16.945], [-3.854, 9.796, 17.387], [-1.662, 7.904, 17.937], [1.776, 7.749, 17.952], [0.01, 5.433, 18.446], [-3.82, 2.386, 18.429], [-0.801, 2.64, 19.209], [-3.004, 5.176, 19.224], [-5.817, 5.876, 19.739], [-2.543, 10.879, 20.19], [-5.167, 8.701, 20.237], [-2.385, 7.846, 20.877], [2.513, 7.812, 20.866], [-0.033, 6.121, 21.545], [0.155, 9.544, 21.544], [-1.896, 3.911, 22.105], [0.371, 2.071, 22.488], [-4.134, 5.751, 22.533], [-5.883, 3.422, 23.35], [2.12, 4.383, 23.365], [-2.755, 8.452, 23.794], [2.892, 7.2, 23.748], [0.067, 7.835, 24.371], [-0.604, 4.974, 24.856], [-3.187, 2.831, 24.874], [-0.322, 1.946, 25.623], [-3.49, 5.842, 25.704]]}}], "notes_on_the_results": {"notes": ["the search could add or remove atoms at the chemical potentials given, as if from a reservoir, and the interface energy includes what that gained; had the two crystals been their only source, with pure elements left over, the same cells would give 1.18 J/m², or less if those elements reacted in turn"]}, "run_times": ["structure search with the learned potential PET-MAD, 2 runs (128 to 143 atoms): 529 to 618 s each on 16 vCPUs (AMD EPYC).", "r²SCAN relaxation in our DFT code, 2 runs (128 to 143 atoms): 145 to 328 s each on 16 vCPUs (AMD EPYC).", "r²SCAN single point in our DFT code (128 atoms): 1,267 s on 16 vCPUs (Intel Xeon).", "r²SCAN single point in our DFT code (143 atoms): 100 s on 60 vCPUs (Intel Xeon)."]}